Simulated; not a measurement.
{"formula": "LaPt2Au4", "space_group": "I4/mmm", "property": "optical response and colour of a metal", "method": {"name": "r²SCAN", "program": "dft", "known_error": "In our tests on 21 metals, its reflectance near 633 nm missed the measured one by 4 percentage points in the median, but by 19 to 28 in copper, TiN and AuAl₂, and in an earlier test by 38 in VN."}, "notes": ["The spectrum is that of independent particles, without local fields or spin–orbit coupling. The free electrons' damping isn't calculated, but taken as 0.1 eV. The transitions between bands are smeared by 0.1 eV, and their lifetimes, which would smooth peaks and dips, are left out.", "A reflectance is a flat surface's at normal incidence, and the colour is that of its mirror reflection in daylight. They and ε are means over polarisations. The film is free-standing and has that mean ε, and the sunlight is AM1.5G. The sphere is far smaller than the wavelength, and a value for a range is a mean over photon energy.", "r²SCAN puts the filled d bands of Au too high, so any transitions from them begin too low, in a true metal by some tenths of an eV. r²SCAN misplaces the f levels of La, so the transitions from or to them are unreliable.", "The lowest plasmon is taken as the first energy at which ε₁ rises through zero with an ε₂ under 2, or under 5 if that zero is sharp."], "structure": {"cell": {"a": 6.995, "c": 5.48}, "sites": [["La", "2a", 0, 0, 0], ["Pt", "4d", 0, 0.5, 0.25], ["Au", "8h", 0.3024, 0.3024, 0]], "relaxed_in": "r²SCAN", "starting_structure": "a calculated one from the Alexandria database"}, "values": {"unscreened_plasma_energy_of_free_electrons_eV": 4.43, "least_unscreened_plasma_energy_over_polarisations_eV": 2.79, "polarisation_of_plasmon_and_onset": "across c", "lowest_plasmon_eV": null, "interband_onset_eV": null, "reflectance_percent": {"450 nm": 46, "550 nm": 48, "633 nm": 57, "650 nm": 60}, "permittivity_at_633_nm": {"ε1": -5.1, "ε2": 15}, "interband_ε2": {"0.5 eV": 34, "0.75 eV": 41, "1 eV": 44, "1.25 eV": 38, "1.5 eV": 25, "2 eV": 15, "3 eV": 12, "5 eV": 7.1}, "plasmonic_quality_−ε1/ε2_at_633_nm": 0.33, "colour_CIELAB": {"L*": 76, "a*": 5, "b*": 4, "C*": 6}, "sunlight_absorbed_by_an_opaque_piece_percent": 40, "daylight_through_a_10_nm_film_percent": 32, "width_of_hyperbolic_range_eV": 0.0, "absorption_of_a_small_sphere_in_water_um2_per_um3": {"400 to 700 nm": 19, "700 to 1350 nm": 4.3}, "mean_interband_ε2_from_800_to_2500_nm": 37}, "ground_state": {"method": "r²SCAN", "program": "dft", "energy_above_hull_meV_per_atom": 96, "magnetic_order": "none"}, "notes_on_the_results": {"notes": ["The free electrons' plasma energy is 4.43 eV (5.0 across c and 2.8 along c). The plasmon is given for light polarised across c, where the crystal conducts best. That polarisation's ε₁ first rises through zero at 2.45 eV, but with an ε₂ of 12 that is too damped to count as a plasmon. That polarisation has no plasmon up to 24 eV.", "Up to 8 eV, the mean ε₂ of the transitions between bands has a local peak of 46 at 0.9 eV. For light polarised across c, the ε₂ of the transitions between bands is already over 1 at 0.3 eV, the lowest energy that is looked at, so no onset is given.", "At 633 nm, depending on the polarisation, it reflects 56% across c and 61% along c, a contrast of 5 points.", "The absorption of a small sphere of it in water has no strong, clear peak between 0.5 and 5 eV, but rises to 61 μm² per μm³ by 5 eV. The sphere's plasmon needs ε₁ near −3.5 and a small ε₂.", "From 0.44 eV to 1.76 eV, ε₁ is negative for one polarisation and positive for another, and that is the widest of several such stretches. But to count as hyperbolic it has to be larger in size than ε₂ in both, and no such range is 0.05 eV wide. Within that stretch it comes nearest at 0.59 eV, where ε is −38 + 46i across c and 21 + 27i along c."]}, "run_times": {"this_property": ["r²SCAN single point with independent-particle optics (7 atoms, 8×8×8 k-mesh, 126 bands, k·p interpolation between the k-points): 59 s on 4 vCPUs (AMD EPYC)."]}}